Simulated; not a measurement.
{"formula": "GaAl4Sb5", "space_group": "Imm2", "property": "dielectric response", "method": {"name": "r²SCAN perturbation theory for the field, and r²SCAN+rVV10 finite displacements for the vibrations, at 0 K", "program": "dft", "known_error": "In our tests against measurements, in r²SCAN, electronic permittivities of main-group and closed-shell compounds were typically 4% too high (65 crystals), and static ones under 20 were 4% off (85, mostly measured at room temperature)."}, "notes": ["In our tests on crystals that have gaps under 1.5 eV and no Pb or Bi, the electronic permittivity was up to 40% off.", "The indices and the reflectance, at normal incidence, hold well below the gap and above the vibrations, and the polarisability is by Clausius and Mossotti's relation. A single permittivity is a mean over directions, and the single index and the reflectance follow from the mean electronic permittivity. The principal indices are listed lowest first, and the birefringence is their spread.", "Tensors have x along a and y in the plane of a and b, and a Born tensor is that of the atom at its site's listed position, with a row for each direction of the field. An element's sites are numbered in the structure's order.", "The listed frequencies are harmonic, at Γ and transverse, with each degenerate set given once. Stability away from Γ wasn't calculated.", "The static permittivity is for a cell that keeps its shape, so it leaves out any part from a piezoelectric strain.", "The values leave out spin–orbit coupling.", "The remaining notes are on the crystal's structure and ground state.", "The gap in r²SCAN+rVV10 is typically 20 to 30% too narrow, by our tests.", "With spin–orbit coupling a gap in r²SCAN+rVV10 is usually too narrow, so it needn't be nearer the real one than the gap without."], "values": {"static_permittivity": 12.2, "electronic_permittivity": 10.9, "ionic_permittivity": 1.29, "refractive_index": 3.31, "principal_refractive_indices": [3.302, 3.306, 3.315], "birefringence": 0.012, "reflectance_below_the_gap": 0.287, "electronic_polarisability_Å3_per_formula_unit": 53.3, "static_permittivity_tensor": [[12.3, 0, 0], [0, 12.2, 0], [0, 0, 12.2]], "electronic_permittivity_tensor": [[11.0, 0, 0], [0, 10.9, 0], [0, 0, 10.9]], "born_charges_e": [{"site": "Ga", "mean": 1.9, "tensor": [[1.96, 0, 0], [0, 1.88, 0], [0, 0, 1.86]]}, {"site": "Al1", "mean": 1.84, "tensor": [[1.82, 0, 0], [0, 1.88, 0.05], [0, 0.03, 1.83]]}, {"site": "Al2", "mean": 1.76, "tensor": [[1.74, 0, 0], [0, 1.75, 0.12], [0, -0.17, 1.79]]}, {"site": "Sb1", "mean": -1.72, "tensor": [[-1.71, 0, 0], [0, -1.78, 0], [0, 0, -1.68]]}, {"site": "Sb2", "mean": -1.8, "tensor": [[-1.8, 0, 0], [0, -1.76, -0.06], [0, -0.15, -1.82]]}, {"site": "Sb3", "mean": -1.9, "tensor": [[-1.88, 0, 0], [0, -1.91, -0.06], [0, 0.04, -1.9]]}], "infrared_active_frequencies_cm-1": [53, 66, 75, 80, 87, 93, 114, 115, 148, 149, 207, 209, 213, 294, 300, 302, 306, 316, 317, 318, 320, 323, 327], "permittivity_that_each_adds": [0.01, 0.0, 0.01, 0.0, 0.01, 0.0, 0.0, 0.0, 0.0, 0.0, 0.06, 0.07, 0.07, 0.0, 0.0, 0.0, 0.03, 0.23, 0.34, 0.12, 0.26, 0.06, 0.0], "other_optical_frequencies_cm-1": [57, 69, 296, 308], "highest_polar_longitudinal_frequency_cm-1": 335}, "structure": {"cell": {"a": 4.352, "b": 21.729, "c": 6.143}, "sites": [["Ga", "2a", 0, 0, 0], ["Al", "4d", 0, 0.1996, 0.0008], ["Al", "4d", 0, 0.4004, 0.0003], ["Sb", "2b", 0, 0.5, 0.7474], ["Sb", "4d", 0, 0.0994, 0.7504], ["Sb", "4d", 0, 0.3, 0.7509]], "relaxed_in": "r²SCAN+rVV10", "starting_structure": "a calculated one from the Materials Project"}, "ground_state": {"method": "r²SCAN+rVV10", "program": "dft", "energy_above_hull_meV_per_atom": 2, "magnetic_order": "none"}, "notes_on_the_results": {"notes": ["Of the 1.29 that the ions add to the mean permittivity, 0.34 comes from the vibration at 317 cm⁻¹ (kinetic energy 82% Al and 18% Sb), 0.26 from that at 320 cm⁻¹ (85% Al and 15% Sb) and 0.23 from that at 316 cm⁻¹ (82% Al and 18% Sb). The polar vibrations' mean frequency, weighted by what each adds and taken over inverse squares, is 288 cm⁻¹. That leaves out those under 207 cm⁻¹, which together add only 0.04.", "The lowest optical vibration's kinetic energy is 71% Sb and 21% Ga, and the highest one's 98% Al."]}, "run_times": {"this_property": ["r²SCAN+rVV10 finite-difference Γ-point phonons with their ground state (10 atoms, 64 k-points): 8.6 min on 16 vCPUs (Intel Xeon).", "r²SCAN DFPT permittivity and Born charges with their ground state (10 atoms, 64 k-points, 1,568-point k-mesh for the field's response in a reduced basis): 4.2 min on one H100 GPU.", "Together these used 2.3 vCPU-hours and 4.2 min of an H100."]}}